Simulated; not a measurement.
{"formula": "MnRu2", "space_group": "C2/m", "property": "orbital make-up of the electronic states", "method": {"name": "r²SCAN, with Löwdin's projections of the states", "program": "our DFT code", "known_error": "In our tests on 61 crystals, our DFT code and VASP agreed within 0.05 eV on a centre and 1 point on a share nine times in ten, but another choice of orbitals often changes a share by 10 to 60% of itself, and typically moves a centre by 0.1 eV, or by 0.3 for an early metal's d and 0.7 for a metal's p."}, "notes": ["Our DFT code projects the states on free atoms' orbitals, made orthogonal by Löwdin's method, and our own script averages over energy, so counts and shares are approximate.", "A shell's centre is the mean energy of the middle 80% of its filled states, over all its element's atoms, and its marks are the means around their 10% and 90% points. Its count includes its share of the bonds, so a formally empty shell has one too.", "Energies are from the Fermi level, and states are counted down to −12 eV. A shell may have gaps between its marks, so its centre is a mean and needn't be a level. Weight in a distant band can pull a mark far out, and the centre too.", "Densities of states are of both spins, and are converged to about 5%, except beside narrow peaks and in dips. Those at the Fermi level are averaged over about 0.1 eV, so beside a steep edge they take in its tail.", "The rest of the states lies in shells that aren't named, such as most elements' outer s, or in no orbital, as between the atoms. Most metals' empty p shells aren't projected on, so their neighbours' counts and shares take in part of that weight.", "The remaining notes are on the crystal's structure and ground state.", "r²SCAN can give a metal moments that are too large, or that the real one lacks, and can choose the wrong order.", "r²SCAN's large moments on Mn made several metals' volumes over 5% too large in our tests."], "caution": "The crystal's structure or ground state is in some doubt; see the notes after the results.", "structure": {"cell": {"a": 9.666, "b": 2.722, "c": 6.357, "beta": 104.77}, "sites": [["Mn", "4i", 0.0254, 0, 0.3042], ["Ru", "4i", 0.3012, 0, 0.3601], ["Ru", "4i", 0.3593, 0, 0.9707]], "relaxed_in": "r²SCAN", "starting_structure": "a calculated one from the Alexandria database"}, "values": {"filled_shells": {"Mn 3d": {"electrons_per_atom": 5.6, "centre_eV": -2.96, "lower_mark_eV": -4.9, "upper_mark_eV": -1.0}, "Ru 4d": {"electrons_per_atom": 7.3, "centre_eV": -3.01, "lower_mark_eV": -5.3, "upper_mark_eV": -0.8}}, "states_at_the_fermi_level_per_eV_per_atom": 0.74, "mean_states_per_eV_per_atom_in_ranges_from_the_fermi_level": {"−1.5 to 0 eV": 1.04, "−0.3 to 0 eV": 0.68, "0 to 0.3 eV": 0.77, "0 to 1.5 eV": 0.9}, "shares_at_the_fermi_level_percent": {"Ru 4d": 68, "Mn 3d": 22, "the rest": 10}, "states_at_the_fermi_level_per_eV_per_atom_of_its_element": {"Mn 3d": 0.48, "Ru 4d": 0.76}}, "ground_state": {"method": "r²SCAN", "program": "our DFT code", "energy_above_hull_meV_per_atom": 26, "magnetic_order": "antiferromagnetic"}, "notes_on_the_results": {"notes": ["Within 1.5 eV of the Fermi level the density of states, per eV and atom and averaged over about 0.1 eV, is highest (1.32) at the lower end of that range. Within 1.5 eV of the Fermi level it is lowest (0.64) at −0.20 eV.", "The remaining notes are on the crystal's structure and ground state.", "In its magnetic order, a distortion strains the crystal by up to 0.3% and shifts atoms by up to 0.02 Å, which is averaged out in the structure that is given."]}, "run_times": {"this_property": ["Our DFT code, r²SCAN single point with density of states (12 atoms, 336 k-points, 2,002-point k-mesh for the density of states, spin-polarised): 88 s on 16 vCPUs (AMD EPYC)."]}}